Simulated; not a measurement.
{"formula": "Cs2MgF4", "space_group": "I4/mmm", "property": "band gap", "method": {"name": "HSE06, without phonons or spin–orbit coupling, but for the values that name the coupling", "program": "dft"}, "notes": ["Coordinates of k are in the reciprocal axes of the conventional cell."], "values": {"band_gap_eV": 8.45, "gap_type": "indirect", "valence_top_at": "zone-boundary point k = (0.5, 0.5, 0)", "conduction_bottom_at": "Γ", "least_direct_gap_eV": 8.6, "least_direct_gap_at": "Γ", "band_gap_with_spin_orbit_eV": 8.44}, "structure": {"cell": {"a": 4.182, "c": 14.724}, "sites": [["Cs", "4e", 0, 0, 0.3498], ["Mg", "2a", 0, 0, 0], ["F", "4c", 0, 0.5, 0], ["F", "4e", 0, 0, 0.1338]], "relaxed_in": "r²SCAN", "starting_structure": "a calculated one, made by putting other elements into a structure from the Materials Project or the Crystallography Open Database and relaxing it with the learned potential PET-OMat"}, "ground_state": {"method": "r²SCAN", "program": "dft", "energy_above_hull_meV_per_atom": 3, "band_gap_eV": 7.31, "magnetic_order": "none"}, "notes_on_the_results": {"notes": ["The gap with spin–orbit coupling is HSE06's, less the 0.01 eV that the coupling takes from the gap in r²SCAN on this structure."], "on_the_method": {"known_error": "In our tests on 19 halides to which it gave over 6 eV, HSE06 was 2 eV narrower than the measured gap on average."}}, "run_times": {"this_property": ["HSE06 single point with band energies (7 atoms, 75 k-points, bands at 6 k-points): 12 s on 16 vCPUs (AMD EPYC).", "r²SCAN+SOC single point with band energies (7 atoms, 64 k-points, with a search for the band edges over many further k-points): 8 s on 16 vCPUs (AMD EPYC).", "Together these used 5.3 vCPU-minutes.", "Of these, the runs added for a study of the band edges with spin–orbit coupling (methods run: r²SCAN+SOC) used 2.1 vCPU-minutes.", "A calculation may also rest on runs that weren't added for it."]}}